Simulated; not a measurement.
{"property": "adsorption energy", "adsorbate": "Cl", "adsorbate_name": "chlorine atom", "adsorbate_formula": "Cl", "surface": "bare hexagonal La₂O₃(0001)", "series": ["Adsorption of single atoms on bare hexagonal La₂O₃(0001), changing the element", "Adsorption of Cl on bare oxides, changing the oxide", "Adsorption of Cl on hexagonal La₂O₃(0001), changing how the surface is ended"], "definition": "The energy of the slab with one adsorbate, less those of the relaxed clean slab and the free adsorbate, so that a negative one means binding. It has no zero-point, thermal or spin–orbit term.", "method": "Plane-wave PAW DFT, with a dipole correction and Gaussian smearing of 0.01 eV, extrapolated to none. r²SCAN+rVV10 relaxed the slabs at a cutoff of 570 eV with the Γ point. rev-vdW-DF2, RPBE-D3, HSE06-D3 and ωB97M-V are self-consistent single points on those structures, at 510 eV (570 for ωB97M-V). D3 is the dftd3 library's, with zero damping for RPBE and Becke–Johnson damping for HSE06. The free adsorbate is in a box, at Γ. The DFT code's cutoffs are the middle of a smooth edge, and its single points have its search for lower electronic states. Its runs with the adsorbate are spin-polarised, with the total moment held.", "slab": "The slab was cut from the bulk crystal, with 2 layers of five planes, of which the lowest is held. Its back is bare and relaxed. Its cell has 54 O and 36 La, and one adsorbate on one side, which is 0.83 per nm².", "search": "The learned potential PET-MAD with D3 proposed poses from 64 starts and 8 further moves. DFT took a few steps in 7 trials, and went on to relax 4. The search didn't look for reactions with the surface or for sites beneath it, which may lie lower. Starts were put in contact, so a barrier may lie between the gas and a structure here.", "known_errors": "Against 25 measured energies of small molecules on bare MgO, TiO₂ and ZnO, r²SCAN+rVV10 passed our check. It missed them by 0.12 eV on average (20% of their mean), always binding too strongly, and changes between like cases by 0.08 eV (23%). The other methods' errors in the energies were 9% in rev-vdW-DF2, 17% in RPBE-D3, 24% in HSE06-D3 and 19% in ωB97M-V. None of those adsorbates had Cl, so this case counts as unchecked. In 76 adsorptions of molecules on silicon and, less often, its oxide and nitride, mostly weak ones, the mean differences from our values corrected to CCSD(T) were 8% (0.05 eV) for r²SCAN+rVV10, 10% for rev-vdW-DF2, 12% for ωB97M-V, 15% for RPBE-D3 and 17% for HSE06-D3. In 70 random cases, two searches that were at least as thorough as this one differed by over 0.05 eV in five (by up to 1.2 eV, or about 50%), and in a sixth only one of them found a minimum with the molecule whole. So a lower structure is missed in a few per cent or more. In 25 cases, 1.3 to 2 times the area moved the energy by 0.02 eV on average (1%), and 0.19 at most. In 27 cases on nine crystalline faces, a slab half as thick again moved it by 0.01 eV on average (1%) and 0.08 at most, but on rutile TiO₂(110) the thickness moved it by up to 0.3 eV (12%).", "adsorption_energy_eV": {"r²SCAN+rVV10": -1.9, "rev-vdW-DF2": -1.8, "RPBE-D3": -1.68, "HSE06-D3": -1.79, "ωB97M-V": -1.45}, "the_same_from_half_of_Cl2_eV": {"r²SCAN+rVV10": -0.59, "rev-vdW-DF2": -0.38, "RPBE-D3": -0.38, "HSE06-D3": -0.48, "ωB97M-V": -0.2}, "in_r²SCAN+rVV10": {"geometry": {"about": "A bond here is a distance within 0.4 Å of the sum of two covalent radii, or 0.3 Å with H.", "binding": "It is bonded to 3 La of the surface. Within the slab 1 La–O bond formed.", "bonds_to_the_surface": {"adsorbate Cl to surface La (which had bonds to 6 O)": {"ang": [2.98, 3.24, 3.25], "bond_index_ICOBI": [0.4, 0.24, 0.24]}}, "height_of_its_lowest_Cl_over_the_outermost_O_ang": 1.61, "largest_move_in_the_slab_but_for_H_ang": {"O": 1.34}, "shortest_distance_to_its_periodic_images_ang": 11.79}, "parts_of_the_energy_eV": {"straining_the_slab": 2.27, "joining_the_two_in_those_shapes": -4.17}, "rVV10's_term_within_the_whole_eV": -0.11, "bader_charges_e": {"net_on_the_adsorbate's_atoms": -0.78, "at_its_closest_bonds_before_and_after": {"surface La (which had bonds to 6 O)": [2.09, 2.09]}}, "shift_of_the_vacuum_level_on_adsorption_eV": 0.52, "moments_muB": {"free_adsorbate": 1.0, "clean_slab": 0.0, "slab_with_the_adsorbate": 1.0, "of_which_on_the_adsorbate_by_hirshfeld": 0.03, "largest_on_an_atom_of_the_slab": {"O": 0.47}}, "vibrations": {"about": "Harmonic and unscaled. The slab is fixed but for atoms bonded to the adsorbate (unless 6.5 or more times as heavy as their partner), so some modes are partly the slab's. The zero-point change is with all of it fixed. The adsorbed list has only modes with over 12% of their kinetic energy on the adsorbate. Modes against the surface are rough, and those under 100 cm⁻¹ aren't listed.", "adsorbed_per_cm": [193], "change_of_zero_point_energy_on_adsorption_eV": 0.02}, "structure": {"about": "In Å, from the slab's nearest atom, with z along the outward normal.", "cell_ang": [[11.786, 0.0, 0.0], [-5.893, 10.207, 0.0], [0.0, 0.0, 27.0]], "adsorbate": ["Cl 0.64 -0.38 2.76"], "nearest_atoms_of_the_slab": ["O 0.00 0.00 0.00", "La 2.45 -1.42 0.63", "La -1.67 -1.45 0.77", "La 0.42 2.17 0.77", "O 2.43 -3.62 1.29", "O 4.35 -0.30 1.29", "O -1.55 -3.69 1.33", "O 2.42 3.19 1.33", "O 0.49 -2.77 -0.85", "O 2.64 0.96 -0.85"]}}, "orbital_levels_from_the_vacuum_eV": {"about": "A thin slab's edges differ from a thick crystal's, and may be those of either face. An empty level within 1.2 eV of the vacuum is left out.", "r²SCAN+rVV10": {"clean_slab_over_the_whole_zone": {"highest_filled": -5.74, "lowest_empty": -1.34}, "free_adsorbate": {"highest_filled": -8.41, "lowest_empty": -7.13}, "clean_slab_on_the_mesh": {"highest_filled": -5.81, "lowest_empty": -1.34}, "with_the_adsorbate_on_the_mesh": {"highest_filled": -6.27, "lowest_empty": -4.8, "shares_of_those_on_the_adsorbate": [0.0, 0.03]}}, "HSE06": {"clean_slab_over_the_whole_zone": {"highest_filled": -6.36}, "free_adsorbate": {"highest_filled": -9.18, "lowest_empty": -6.64}, "clean_slab_on_the_mesh": {"highest_filled": -6.44}, "with_the_adsorbate_on_the_mesh": {"highest_filled": -6.92, "lowest_empty": -4.29, "shares_of_those_on_the_adsorbate": [0.0, 0.03]}}}, "runs_below": "They are those on the slab with its adsorbate, and any that ran out of memory. The references' had like inputs, and are left out with their warnings. The first steps were stopped after six on purpose, which the DFT code can call a failure.", "run_times": ["search for poses with the learned potential PET-MAD-S 1.6.0 and D3 (91 atoms): 392 s on 16 vCPUs (AMD EPYC).", "r²SCAN+rVV10 first steps from several poses in the DFT code, 2 runs (91 atoms): 752 to 967 s each on 8 vCPUs (AMD EPYC).", "r²SCAN+rVV10 relaxation, 4 runs (91 atoms): 225 to 310 s each on 8 vCPUs (AMD EPYC, Intel Xeon).", "r²SCAN+rVV10 forces at displaced structures, for vibrations, in the DFT code (91 atoms): 933 s on 8 vCPUs (AMD EPYC).", "r²SCAN+rVV10 single point (91 atoms): 274 s on 8 vCPUs (AMD EPYC).", "rev-vdW-DF2 and RPBE single points (91 atoms): 382 s on 8 vCPUs (AMD EPYC).", "HSE06 single point (91 atoms): 20 s on one H200.", "ωB97M-V single point (91 atoms): 59 s on one H200."]}